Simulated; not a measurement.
{"formula": "KTaF6", "space_group": "Fm-3m", "property": "orbital make-up of the electronic states", "method": {"name": "r²SCAN, with Löwdin's projections of the states", "program": "our DFT code", "known_error": "In our tests on 61 crystals, our DFT code and VASP agreed within 0.05 eV on a centre and 1 point on a share nine times in ten, but another choice of orbitals often changes a share by 10 to 60% of itself, and typically moves a centre by 0.1 eV, or by 0.3 for an early metal's d and 0.7 for a metal's p."}, "notes": ["Our DFT code projects the states on free atoms' orbitals, made orthogonal by Löwdin's method, and our own script averages over energy, so counts and shares are approximate.", "A shell's centre is the mean energy of the middle 80% of its filled states, over all its element's atoms, and its marks are the means around their 10% and 90% points. Its count includes its share of the bonds, so a formally empty shell has one too.", "What a shell has below the lowest energy that is counted, as in the 2s bands of N, O and F, is left out, so its count can be short.", "Energies are from the valence-band top, and states are counted down to −12 eV, or −17 for K 3p. A shell may have gaps between its marks, so its centre is a mean and needn't be a level. Weight in a distant band can pull a mark far out, and the centre too.", "The shares of the highest filled and the lowest empty state are means over any states that are degenerate with them. Those within 0.3 eV can differ, since a flatter band nearby can outweigh that state.", "The rest of the states lies in shells that aren't named, such as most elements' outer s, or in no orbital, as between the atoms. Most metals' empty p shells aren't projected on, so their neighbours' counts and shares take in part of that weight.", "These states are calculated without spin–orbit coupling, which would split Ta 5d.", "The remaining notes are on the crystal's structure and ground state.", "The gap of a halide in r²SCAN is typically 25 to 35% too narrow, by our tests.", "With spin–orbit coupling a gap in r²SCAN is usually too narrow, so it needn't be nearer the real one than the gap without."], "values": {"filled_shells": {"K 3p": {"electrons_per_atom": 6.0, "centre_eV": -8.22, "lower_mark_eV": -8.2, "upper_mark_eV": -8.2}, "Ta 5d": {"electrons_per_atom": 2.0, "centre_eV": -2.48, "lower_mark_eV": -3.1, "upper_mark_eV": -2.2}, "F 2p": {"electrons_per_atom": 5.5, "centre_eV": -1.07, "lower_mark_eV": -2.8, "upper_mark_eV": -0.1}}, "shares_within_0.3_eV_of_the_valence_band_top_percent": {"F 2p": 100}, "shares_within_0.3_eV_of_the_conduction_band_bottom_percent": {"Ta 5d": 72, "F 2p": 22, "the rest": 6}, "shares_of_the_highest_filled_state_percent": {"F 2p": 100}, "shares_of_the_lowest_empty_state_percent": {"Ta 5d": 69, "F 2p": 22, "the rest": 9}}, "structure": {"cell": {"a": 9.101}, "sites": [["K", "4a", 0, 0, 0], ["Ta", "4b", 0.5, 0.5, 0.5], ["F", "24e", 0.2905, 0, 0]], "relaxed_in": "r²SCAN", "starting_structure": "a guess, made by putting other elements into another crystal's structure, and relaxing or resizing it with learned potentials"}, "ground_state": {"method": "r²SCAN", "program": "our DFT code", "energy_above_hull_meV_per_atom": 13, "magnetic_order": "none"}, "notes_on_the_results": {"notes": ["The highest energy at which K 3p holds most of the states is −8.20 eV, and the next band begins 4.95 eV above that.", "The remaining notes are on the crystal's structure and ground state.", "The crystal's relaxation began in space group R-3 with 8 atoms in the primitive cell, and ended within 0.03 Å of the higher symmetry of space group Fm-3m.", "The crystal lies 13 meV per atom above another structure of this formula, one from the Materials Project in space group P4_2/mcm."]}, "run_times": {"this_property": ["Our DFT code, r²SCAN single point with density of states (8 atoms, 5×5×5 k-mesh, 11×11×11 k-mesh for the density of states): 7 s on 16 vCPUs (AMD EPYC)."]}}